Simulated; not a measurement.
{"formula": "Ti4BN2", "space_group": "Cmcm", "property": "Bader charges", "method": {"name": "r²SCAN, with Bader's analysis of the density", "program": "our DFT code", "known_error": "In our tests on over 100 crystals, our DFT code's and VASP's mean charges of an element differed by 0.01 e in the median, and by about 0.3 e at most, in perchlorates, where our DFT code's match a calculation with all the electrons."}, "notes": ["Sites are numbered by element in the order of the structure's list, and are given only where an element's atoms differ by 0.05 e or more.", "A Bader charge is not an oxidation state: in a salt it's usually smaller, and in an alloy it also counts how the atoms share the space.", "Our own script averages the atoms' charges, and gives any maximum of the density on a bond between two like atoms of a non-metal or metalloid to those atoms.", "Electrons between the atoms, as in an electride, count as an atom's unless the density has a maximum there."], "values": {"mean_charges_e": {"Ti": 1.44, "B": -1.99, "N": -1.88}, "charges_of_unlike_sites_e": {"Ti1": 1.59, "Ti2": 1.34, "Ti3": 1.42}, "mean_basin_volumes_Å3": {"Ti": 9.5, "B": 16.0, "N": 11.3}}, "structure": {"cell": {"a": 3.047, "b": 9.879, "c": 10.212}, "sites": [["Ti", "4a", 0, 0, 0], ["Ti", "4c", 0, 0.4421, 0.25], ["Ti", "8f", 0, 0.2697, 0.6158], ["B", "4c", 0, 0.1064, 0.25], ["N", "8f", 0, 0.3642, 0.0632]], "relaxed_in": "r²SCAN", "starting_structure": "a calculated one from the Alexandria database"}, "ground_state": {"method": "r²SCAN", "program": "our DFT code", "energy_above_hull_meV_per_atom": 26, "magnetic_order": "none"}, "run_times": {"this_property": ["Our DFT code, r²SCAN single point with Bader charges (14 atoms, 640 k-points): 11 s on 16 vCPUs (AMD EPYC)."]}}